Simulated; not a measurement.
{"formula": "WCo3", "space_group": "I4/mmm", "property": "plasma frequency and Fermi velocity", "method": {"name": "r²SCAN", "program": "The DFT code and BoltzTraP2 26.3.1", "known_error": "In our tests on 28 metals, its plasma frequencies missed the measured ones by 13% in the median and were mostly too high, most of all in the magnets Fe and FeSn, at 1.7 and 2.6 times the measured."}, "notes": ["BoltzTraP2 interpolated the bands from 380 irreducible k-points. The sums over the Fermi surface are at 300 K, without spin–orbit coupling. The plasma frequency is Drude's, unscreened. All electrons are taken to have one mean free path λ, which isn't calculated. Correlations that make electrons heavier are left out.", "These are the figures of the magnetic order that is given, and can change much with that order.", "The remaining notes are on the crystal's structure and ground state.", "r²SCAN puts the magnetic metals Cr, Fe and Co too low in energy beside many of their compounds, so one that has been made can seem unstable, most of all where that element is among its competing phases.", "r²SCAN can give a metal moments that are too large, or that the real one lacks, and can choose the wrong order."], "structure": {"cell": {"a": 3.602, "c": 7.093}, "sites": [["W", "2a", 0, 0, 0], ["Co", "2b", 0, 0, 0.5], ["Co", "4d", 0, 0.5, 0.25]], "relaxed_in": "r²SCAN", "starting_structure": "a calculated one from the Open Quantum Materials Database"}, "values": {"plasma_frequency_eV": 4.49, "rms_fermi_velocity_1e5_m_per_s": 3.95, "resistivity_times_mean_free_path_1e-16_ohm_m2": 10.5, "lowest_plasma_frequency_eV": 4.33, "highest_plasma_frequency_eV": 4.77, "resistivity_times_mean_free_path_along_best_axis_1e-16_ohm_m2": 9.02, "resistivity_times_mean_free_path_along_worst_axis_1e-16_ohm_m2": 11.5, "spin_polarisation_of_current_percent": -2}, "ground_state": {"method": "r²SCAN", "program": "dft", "energy_above_hull_meV_per_atom": 137, "magnetic_order": "ferromagnetic"}, "notes_on_the_results": {"notes": ["The plasma frequency is 4.33 eV in the ab plane and 4.77 along c, with a root mean square of 4.49.", "The resistivity times λ is 11.5 × 10⁻¹⁶ Ω m² in the ab plane and 9.02 along c, with a harmonic mean of 10.5.", "The mean plasma frequency is 3.14 eV for the majority spin and 3.21 eV for the minority spin, which add in squares. In these sums the two spins have 0.20 and 0.37 states per eV and atom, with root-mean-square velocities of 4.66 and 3.51 × 10⁵ m/s. With one relaxation time, the current's spin polarisation is 2%, in favour of the minority spin.", "The remaining notes are on the crystal's structure and ground state.", "Another structure of this formula, a measured one (COD 1524836) in space group P6_3/mmc, lies 49 meV per atom below the crystal."]}, "run_times": {"this_property": ["r²SCAN single point with band energies, 3 runs (4 atoms, 4,800 k-points, spin-polarised): from 9 s (bands at 320 k-points) to 15 s (bands at 380 k-points) on 16 vCPUs (AMD EPYC), summing to 38 s.", "BoltzTraP2, band interpolation and Boltzmann transport, 2 runs (4 atoms, 11 bands): 10 s (153 irreducible k-points) and 12 s (380 irreducible k-points) on 4 vCPUs (AMD EPYC).", "Together these used 12 vCPU-minutes."]}}